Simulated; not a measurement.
{"formula": "IrSb2", "space_group": "P2_1/c", "property": "effective masses", "method": {"name": "r²SCAN without spin–orbit coupling or phonons, as the bare bands' conductivity masses, averaged over each edge's carriers at 300 K", "program": "Our DFT code and BoltzTraP2 26.3.1", "known_error": "In our tests against HSE06 with spin–orbit coupling, r²SCAN's mean masses were 8% off for the electrons of 12 semiconductors and 13% off for the holes of nine, which were mostly too light."}, "notes": ["A carrier's mass is the harmonic mean over directions.", "The distance to the next band is the least at one k-point, among the states within 0.1 eV of the edge.", "Spin–orbit coupling on its heavy atoms can change the masses markedly.", "Coordinates of k are in the reciprocal axes of the conventional cell."], "caution": "The crystal's structure or ground state is in some doubt; see the notes after the results.", "structure": {"cell": {"a": 6.647, "b": 6.594, "c": 6.746, "beta": 114.76}, "sites": [["Ir", "4e", 0.2287, 0.0007, 0.21], ["Sb", "4e", 0.1555, 0.6372, 0.3225], ["Sb", "4e", 0.3505, 0.1338, 0.6223]], "relaxed_in": "r²SCAN", "starting_structure": "a calculated one from the Materials Project"}, "values": {"electron_mass_mₑ": 0.75, "electron_masses_by_direction_mₑ": {"at 13° from the normal to the bc plane": 0.4, "at 13° from c": 1.3, "along b": 1.5}, "electron_density_of_states_mass_mₑ": 2.2, "effective_density_of_conduction_states_at_300_K_per_cm3": 8.2e+19, "conduction_bottom_at": "near k = (0.04, 0.02, 0.2)", "distance_to_the_next_conduction_band_eV": 0.0, "hole_mass_mₑ": 0.31, "hole_masses_by_direction_mₑ": {"at 11° from [10−1]": 0.18, "along b": 0.34, "at 12° from [101]": 0.88}, "hole_density_of_states_mass_mₑ": 0.96, "effective_density_of_valence_states_at_300_K_per_cm3": 2.4e+19, "valence_top_at": "near k = (0.43, 0, −0.29)", "distance_to_the_next_valence_band_eV": 0.47}, "ground_state": {"method": "r²SCAN", "program": "our DFT code", "energy_above_hull_meV_per_atom": 0, "magnetic_order": "none"}, "notes_on_the_results": {"notes": ["The remaining notes are on the crystal's structure and ground state.", "An estimate puts this formula's other structure higher. It rests on a stored DFT result in ABINIT's r²SCAN, shifted by a fit to the scale of our DFT code's r²SCAN. Only the shift depends on a structure that a learned potential relaxed.", "Without spin–orbit coupling, a narrow gap in r²SCAN of a compound of Sb, Te, Hg or Tl can be too wide as well as too narrow."]}, "run_times": {"this_property": ["Our DFT code, r²SCAN single point with band energies, 6 runs (12 atoms, 96 k-points): from 10 s (bands at 65 k-points) to 21 s (bands at 276 k-points) on 16 vCPUs (AMD EPYC), summing to 90 s.", "Our DFT code, r²SCAN single point with band energies (12 atoms, 96 k-points, bands at 2 k-points): 10 s on 4 vCPUs (AMD EPYC).", "BoltzTraP2, band interpolation and Boltzmann transport (12 atoms, 4 bands, 762 irreducible k-points): 38 s on 4 vCPUs (AMD EPYC).", "Together these used 27 vCPU-minutes."]}}